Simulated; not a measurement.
{"molecule": "TaCl5(OH2)", "what": "The cross section and rate for the ionisation of aquapentachlorotantalum by electrons, with its polarisability, in the gas", "formula": "H2Cl5OTa", "ligands": {"OH2": "aqua"}, "about": "Each species is calculated as one molecule in vacuum, in its lowest form found. Molecules are chosen to fill series, and some have never been made.", "series": ["The ions of MCl5(OH2), in the gas", "The ions of TaCl5L (L neutral), in the gas"], "method": {"structure": "The lowest form found of the neutral, a singlet, from starts that the learned potential OrbMol-v2 proposed. It was relaxed in ωB97X-D3(BJ), in PySCF.", "cross_section": "The binary-encounter-Bethe (BEB) model of Kim and Rudd (Phys. Rev. A 50, 3954), a formula with no fitted constant, on the binding and kinetic energies of Hartree–Fock orbitals from PySCF 2.15.1. Those are in def2-TZVP. The level with the largest share (84%) of the orbital that ωB97X-D3(BJ)'s ion lacks is moved to ωB97M-V's vertical ionisation energy, as is any that lies above that, and the others keep Hartree–Fock's energies, which are often too deep. The rates depend strongly on those levels, so they're rougher than the peak. It's the total over all the ions that a collision gives, but leaves out excitation followed by autoionisation. Orbitals of like energies are listed together. Atoms beyond Ne have that basis uncontracted, and SBKJC core potentials, after Huo and Kim (Chem. Phys. Lett. 319, 576). Ionisation from those cores is left out.", "on_G₀W₀'s_levels": "The same sum, on ωB97X-D3(BJ)'s orbitals in that basis, with their binding energies from PySCF's G₀W₀ (density-fitted, by analytic continuation), and with no level moved. Each estimates a band of the photoelectron spectrum, without spin–orbit coupling, though beyond about 20 eV a real band often breaks up into satellites. Levels that DFT puts deeper than 40 eV only keep DFT's energies, and are marked so. A level's make-up is Löwdin's, in the free atoms' orbitals.", "dipole_and_polarisability": "ωB97M-V without its VV10 term, in PySCF, with all electrons in x2c-TZVPPall and diffuse functions. The polarisability is the electronic part alone, from the dipole in small static fields."}, "checks_against_measurements": ["On 1 measured peak cross section of a transition metal's compound, BEB on Hartree–Fock's levels is off by 0.30 Å² (2.0%), but that is too few to judge. BEB on G₀W₀'s levels is off by 9.7%.", "The rates, and the cross sections away from the peak, aren't checked.", "On 23 measured first photoelectron bands of transition metals' compounds (mostly closed shells), G₀W₀ is off by a mean of 0.25 eV (2.6%) and at most 0.7 eV, which passes the limit of 5% that was set beforehand. Their deeper levels aren't checked.", "On 16 measured polarisabilities (of hydrides, halides, three metallocenes and OsO4), ωB97M-V is off by a mean of 0.31 Å³ (3.6%), which passes the limit of 6% that was set beforehand, as do its trends. It had no case like this one, so this counts as unchecked."], "vertical_ionisation_energy_eV": {"ωB97M-V": 10.8, "PBE0-D3(BJ)": 10.3, "r²SCAN-D4": 10.01, "B2GP-PLYP-D3(BJ)": 10.69, "CCSD(T)": 10.71}, "Hartree–Fock_orbitals_[binding_eV,kinetic_eV,electrons]": [[11.7, 26.0, 2, "moved to the ionisation energy"], [12.5, 24.8, 8], [12.7, 24.8, 2], [13.3, 25.1, 2], [14.1, 25.3, 4], [14.6, 22.7, 4], [14.9, 20.4, 2], [15.3, 28.6, 2], [15.6, 26.9, 2], [16.0, 24.4, 2], [17.7, 56.3, 2], [19.8, 53.6, 2], [22.7, 49.2, 2], [29.4, 15.9, 6], [30.2, 15.2, 4], [39.9, 71.9, 2], [53.8, 46.8, 6], [93.0, 36.3, 2], [562.6, 794.4, 2]], "BEB_cross_section_Å²": {"12 eV": 0.148, "15 eV": 1.92, "20 eV": 6.92, "30 eV": 13.7, "50 eV": 19.3, "70 eV": 20.6, "100 eV": 20.0, "200 eV": 15.8, "500 eV": 9.25, "1000 eV": 5.59}, "its_peak": {"eV": 74, "Å²": 20.6}, "BEB_rate_coefficient_for_Maxwellian_electrons_m³_per_s": {"kT = 2 eV": {"value": 2.7e-16, "with_the_methods'_highest_and_lowest_ionisation_energies": [2.7e-16, 3.2e-16]}, "kT = 3 eV": {"value": 2.9e-15, "with_the_methods'_highest_and_lowest_ionisation_energies": [2.9e-15, 3.2e-15]}, "kT = 5 eV": {"value": 2.3e-14, "with_the_methods'_highest_and_lowest_ionisation_energies": [2.3e-14, 2.4e-14]}, "kT = 10 eV": {"value": 1.3e-13, "with_the_methods'_highest_and_lowest_ionisation_energies": [1.3e-13, 1.4e-13]}}, "on_G₀W₀'s_levels": {"G₀W₀_levels_[binding_eV,kinetic_eV,electrons,make-up]": [[10.8, 26.4, 2, "100% Cl 3p"], [11.5, 25.2, 8, "99% Cl 3p"], [11.7, 25.1, 2, "99% Cl 3p"], [12.2, 27.0, 2, "90% Cl 3p"], [12.8, 27.8, 2, "89% Cl 3p"], [13.0, 24.8, 2, "96% Cl 3p"], [13.4, 23.3, 2, "74% Cl 3p, 24% Ta 5d"], [13.4, 26.3, 2, "76% Cl 3p"], [13.6, 21.0, 2, "74% Cl 3p, 26% Ta 5d"], [14.0, 28.6, 4, "74% Cl 3p"], [14.5, 26.2, 2, "72% Cl 3p"], [15.5, 49.7, 2, "68% O 2p"], [17.8, 53.2, 2, "74% O 2p"], [21.2, 49.9, 2, "69% O 2p, 26% H 1s"], [24.6, 16.0, 6, "93% Cl 3s"], [25.3, 15.3, 4, "84% Cl 3s"], [34.7, 72.3, 2, "71% O 2s, 24% H 1s"], [48.4, 46.6, 6, "98% Ta 5p", "DFT's"], [83.0, 36.7, 2, "98% Ta 5s", "DFT's"], [525.8, 793.8, 2, "100% O 1s", "DFT's"]], "BEB_cross_section_Å²": {"12 eV": 0.38, "15 eV": 3.45, "20 eV": 9.38, "30 eV": 17.1, "50 eV": 23.0, "70 eV": 24.1, "100 eV": 23.2, "200 eV": 18.0, "500 eV": 10.4, "1000 eV": 6.27}, "its_peak": {"eV": 70, "Å²": 24.1}, "BEB_rate_coefficient_for_Maxwellian_electrons_m³_per_s": {"kT = 2 eV": 4.5e-16, "kT = 3 eV": 4.4e-15, "kT = 5 eV": 3.2e-14, "kT = 10 eV": 1.7e-13}, "agreement": "Its first level, at 10.82 eV, is within 1% of ωB97M-V's vertical ionisation energy. Its peak is 17% above that on Hartree–Fock's levels, and its rate at kT = 3 eV is 52% above theirs."}, "in_ωB97M-V": {"dipole_moment_D": 3.23, "mean_polarisability_Å³": 18.7}, "atoms_in_ωB97X-D3(BJ)_Å": "Ta 0.000 0.000 0.000; Cl -0.255 1.953 1.238; Cl 1.141 0.768 -1.782; Cl -0.242 -2.243 -0.567; Cl 1.841 -0.546 1.280; Cl -2.114 0.390 -0.920; O -1.233 -0.769 1.782; H -1.786 -1.527 1.556; H -1.787 -0.084 2.177", "run_times": ["ωB97X-D3(BJ) relaxations of a neutral species, with its vibrations, and its single points in four functionals and with spin–orbit coupling, and its ions at that structure, its Hartree–Fock orbitals and its dipole in small fields, in PySCF (9 atoms): 1,575 s on 8 vCPUs (AMD EPYC).", "ωB97X-D3(BJ) single points of a neutral and its cation, with the neutral's Hartree–Fock orbitals and G0W0 levels, in PySCF (9 atoms): 220 s on 8 vCPUs (AMD EPYC)."]}